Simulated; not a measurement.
{"formula": "Mg3PdAu2Ga3", "space_group": "P-62m", "property": "surface energy and work function", "of": {"face": "(1 1 -2 0)", "terminations": ["half a plane of Ga, with 2 Ga at 0.64 Å beneath it as cut", "half a plane of Ga, with 2 Mg at 0.62 Å beneath it as cut"]}, "method": {"name": "r²SCAN on a slab", "program": "dft", "known_error": "In our r²SCAN tests, work functions were 0.2 eV too low on average and up to 0.7 (37 faces of 16 crystals), and five elements' mean surface energies within 21% of measurement; compounds' are untested."}, "notes": ["The surface stress is rough: in our test on one face of a metal, it went from 0.8 to 1.9 N/m with the mesh and the thickness.", "The cut leaves half of one plane on each side, and a face that ends in a whole plane can have very different values.", "The slab's two sides differ, so its energy and stress are their means, and any pair of numbers is in the order of the terminations.", "The slab is bare and stoichiometric. A learned potential (PET-OMat) chose its cut and starting positions, from which r²SCAN relaxed it, with its middle held. A reconstruction may have been missed, and no other thickness was tried.", "The values leave out spin–orbit coupling."], "values": {"mean_surface_energy_J_per_m2": 1.14, "work_function_eV": [4.3, 3.63], "mean_tensile_surface_stress_averaged_over_directions_N_per_m": 0.6, "outer_atoms_move_out_from_slab_middle_A": [{"Ga": -0.07}, {"Ga": -0.12}]}, "structure": {"cell": {"a": 7.364, "c": 3.284}, "sites": [["Mg", "3f", 0.381, 0, 0], ["Pd", "1a", 0, 0, 0], ["Au", "2d", "1/3", "2/3", 0.5], ["Ga", "3g", 0.7251, 0, 0.5]], "relaxed_in": "r²SCAN", "starting_structure": "a calculated one from the Open Quantum Materials Database", "slab": {"atoms": 54, "thickness_A": 11.0, "surface_cell": {"a": 3.28, "b": 25.51, "gamma": 90.0}}}, "ground_state": {"method": "r²SCAN", "program": "dft", "energy_above_hull_meV_per_atom": 0, "magnetic_order": "none"}, "notes_on_the_results": {"notes": ["The cut breaks 26.3 Mg–Ga (3.00 to 3.02 Å), 9.6 Mg–Au (2.83 Å), 7.2 Au–Ga (2.70 Å), 2.4 Mg–Pd (2.81 Å) and 2.4 Pd–Ga (2.61 Å) bonds per nm², for the two new faces together.", "Another cut of this face gives 1.1 J/m², as the mean of its two sides."]}, "run_times": {"this_property": ["The learned potential PET-OMat, first guess at the structure, which DFT may not use (9 atoms): 13 s on 4 vCPUs (AMD EPYC).", "The learned potential PET-OMat, screening and relaxations of candidate slabs, 3 runs (at most 112 atoms): from 34 s (1 face) to 2.7 min (10 faces) on 16 vCPUs, summing to 4.8 min.", "r²SCAN relaxation in a fixed cell, 5 runs (cell with vacuum): from 16 s (18 atoms, 55 k-points, 6 steps) to 6.2 min (90 atoms, 15 k-points, 6 steps) on 16 vCPUs (AMD EPYC), summing to 10 min.", "r²SCAN single point, 7 runs: from 26 s (18 atoms, 136 k-points, cell with vacuum) to 5.4 min (90 atoms, 28 k-points, cell with vacuum) on 16 vCPUs, summing to 12 min.", "r²SCAN single point, 3 runs (9 atoms): from 90 s (1,323 k-points) to 1.9 min (1,496 k-points) on 4 vCPUs (Intel Xeon), summing to 5.2 min.", "Together these used 7.7 vCPU-hours.", "These runs were for 5 cuts of its faces together."]}}